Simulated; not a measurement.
{"formula": "HfRh3Ga2", "space_group": "P-3m1", "property": "plasma frequency and Fermi velocity", "method": {"name": "r²SCAN", "program": "The DFT code and BoltzTraP2 26.3.1", "known_error": "In our tests on 28 metals, its plasma frequencies missed the measured ones by 13% in the median and were mostly too high, most of all in the magnets Fe and FeSn, at 1.7 and 2.6 times the measured."}, "notes": ["BoltzTraP2 interpolated the bands from 303 irreducible k-points. The sums over the Fermi surface are at 300 K, without spin–orbit coupling. The plasma frequency is Drude's, unscreened. All electrons are taken to have one mean free path λ, which isn't calculated. Correlations that make electrons heavier are left out."], "structure": {"cell": {"a": 4.368, "c": 10.702}, "sites": [["Hf", "2d", "1/3", "2/3", 0.1727], ["Rh", "2c", 0, 0, 0.264], ["Rh", "2d", "1/3", "2/3", 0.424], ["Rh", "2d", "1/3", "2/3", 0.9176], ["Ga", "1a", 0, 0, 0], ["Ga", "1b", 0, 0, 0.5], ["Ga", "2d", "1/3", "2/3", 0.666]], "relaxed_in": "r²SCAN", "starting_structure": "a calculated one from the Alexandria database"}, "values": {"plasma_frequency_eV": 3.35, "rms_fermi_velocity_1e5_m_per_s": 3.05, "resistivity_times_mean_free_path_1e-16_ohm_m2": 15.9, "lowest_plasma_frequency_eV": 2.61, "highest_plasma_frequency_eV": 3.66, "resistivity_times_mean_free_path_along_best_axis_1e-16_ohm_m2": 13.5, "resistivity_times_mean_free_path_along_worst_axis_1e-16_ohm_m2": 25.1}, "ground_state": {"method": "r²SCAN", "program": "dft", "energy_above_hull_meV_per_atom": 33, "magnetic_order": "none"}, "notes_on_the_results": {"notes": ["The plasma frequency is 3.66 eV in the ab plane and 2.61 along c, with a root mean square of 3.35. On their own k-mesh, these sums have 0.68 states per eV and atom at the Fermi level.", "The resistivity times λ is 13.5 × 10⁻¹⁶ Ω m² in the ab plane and 25.1 along c, with a harmonic mean of 15.9."]}, "run_times": {"this_property": ["r²SCAN single point with band energies (12 atoms, 243 k-points, bands at 60 k-points): 20 s on 4 vCPUs (AMD EPYC).", "r²SCAN single point with band energies, 4 runs (12 atoms, 243 k-points): from 12 s (bands at 119 k-points) to 30 s (bands at 320 k-points) on 16 vCPUs (AMD EPYC), summing to 84 s.", "BoltzTraP2, band interpolation and Boltzmann transport, 3 runs (12 atoms, 7 bands): from 4 s (119 irreducible k-points) to 5 s (60 irreducible k-points) on 4 vCPUs (AMD EPYC), summing to 13 s.", "Together these used 25 vCPU-minutes."]}}